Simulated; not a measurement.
{"formula": "Pb2(SeO4)F2", "space_group": "C2/c", "property": "quasiparticle band gap", "method": {"name": "G₀W₀ from r²SCAN, without phonons or spin–orbit coupling, but for the values that name the coupling", "program": "dft", "known_error": "In our tests on nine simple compounds of Tl, Pb or Bi, G₀W₀ from r²SCAN was 0.3 eV too wide on average with spin–orbit coupling."}, "notes": ["For the gap with spin–orbit coupling, each band edge is moved as the coupling moves it in r²SCAN.", "Excitons absorb light below this gap: by some tens of meV in a covalent semiconductor, by up to several tenths of an eV in an oxide, and by 1 to 4 eV where molecular ions or separate groups, such as NO₂⁻ or VO₄³⁻, hold them.", "The DFT code gives the quasiparticle levels, and our own scripts extrapolate them in plane waves and k-points and interpolate them onto a denser mesh of k-points.", "Coordinates of k are in the reciprocal axes of the conventional cell."], "values": {"band_gap_eV": 5.69, "gap_type": "indirect", "valence_top_at": "zone-boundary point k = (0.5, 0.5, 0)", "conduction_bottom_at": "zone-boundary point k = (1, 0, 0)", "least_direct_gap_eV": 5.9, "least_direct_gap_at": "near k = (1, 0.44, 0)", "numerical_error_eV": 0.08, "quasiparticle_weight_at_valence_top": 0.79, "quasiparticle_weight_at_conduction_bottom": 0.82, "gap_between_the_same_states_in_r²SCAN_eV": 3.72, "gap_between_the_same_states_with_bare_exchange_eV": 12.3, "band_gap_with_spin_orbit_eV": 5.47, "least_direct_gap_with_spin_orbit_eV": 5.64}, "structure": {"cell": {"a": 14.172, "b": 4.613, "c": 8.825, "beta": 108.74}, "sites": [["Pb", "8f", 0.1606, 0.0108, 0.0781], ["Se", "4e", 0, 0.4592, 0.25], ["O", "8f", 0.0072, 0.2448, 0.4043], ["O", "8f", 0.1016, 0.3431, 0.7922], ["F", "8f", 0.2472, 0.4508, 0.6198]], "relaxed_in": "r²SCAN", "starting_structure": "a calculated one from the Open Quantum Materials Database"}, "ground_state": {"method": "r²SCAN", "program": "dft", "energy_above_hull_meV_per_atom": 0, "band_gap_eV": 3.72, "band_gap_with_spin_orbit_eV": 3.5, "magnetic_order": "none"}, "notes_on_the_results": {"notes": ["On 24 k-points, with the screening and the empty bands cut off at 100 eV, G₀W₀'s gap is an unconverged 5.44 eV. Extrapolating the mesh, from 12 and 24 points, changes that by 0.00 eV. Extrapolating the basis, by runs with harder PAW files and cutoffs of up to 260 eV on a coarser mesh, and by a remainder that is fitted to higher cutoffs in small cells, changes it by +0.26 eV. The numerical error is about ±0.08 eV, mostly from the basis."]}, "run_times": {"this_property": ["G₀W₀@r²SCAN quasiparticle energies with their ground state, 3 runs (18 atoms): from 23 s (4 k-points, 702 bands, 100 eV screening cutoff) to 50 s (4 k-points, 765 bands, 105 eV screening cutoff) on 4 vCPUs (Intel Xeon), summing to 1.8 min.", "G₀W₀@r²SCAN quasiparticle energies with their ground state, 2 runs (18 atoms): 24 s (24 k-points, 702 bands, 100 eV screening cutoff) and 25 s (4 k-points, 1,413 bands, 165 eV screening cutoff) on 16 vCPUs (Intel Xeon).", "G₀W₀@r²SCAN quasiparticle energies with their ground state (18 atoms, 4 k-points, 2,698 bands, 260 eV screening cutoff): 40 s on 60 vCPUs (Intel Xeon).", "r²SCAN single point with band energies, 2 runs (18 atoms, 36 k-points): 8 s (bands at 1 k-point) and 13 s (bands at 8 k-points) on 4 vCPUs (Intel Xeon).", "r²SCAN+SOC single point with band energies (18 atoms, 36 k-points, with a search for the band edges over many further k-points): 12 s on 16 vCPUs (Intel Xeon).", "Together these used 65 vCPU-minutes."]}}